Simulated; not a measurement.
{"formula": "CuC6N2H4SCl", "space_group": "Ima2", "property": "lattice thermal conductivity", "of": {"temperature_K": 300}, "method": {"name": "the phonons' Boltzmann equation by relaxation times, with three-phonon and isotope scattering, and wave-like tunnelling between branches, on forces from r²SCAN+rVV10", "program": "The DFT code and phono3py 4.13, with our own scripts for the force constants", "known_error": "In our tests near 300 K, some in PBEsol, crystals that were too anharmonic for this method or had imaginary modes came out at 0.3 to 4 times the measured value."}, "notes": ["Hydrogen's zero-point motion is large, and its effect on the force constants is left out. An element's sites are numbered in the order in which the structure lists them.", "Wavevectors q are in the reciprocal axes of the conventional cell.", "The remaining notes are on the crystal's structure and ground state.", "r²SCAN binds monovalent Cu in halides too weakly against divalent Cu and the metal, by 0.3 to 0.5 eV for each Cu atom in our tests against measurement. So it makes the real CuCl, CuBr and CuI unstable, and halides with less Cu too stable.", "r²SCAN+rVV10 puts Cu's and Ag's filled d levels too high, so such a compound's gap is typically 0.6 to 1.1 eV too narrow, and can close."], "caution": "Some of these results are doubtful; see the notes after them.", "structure": {"cell": {"a": 12.108, "b": 3.728, "c": 15.456}, "sites": [["Cu", "4a", 0, 0, 0], ["C", "8c", 0.1323, 0.2376, 0.3085], ["C", "8c", 0.191, 0.1227, 0.8794], ["C", "8c", 0.1914, 0.0973, 0.2408], ["N", "8c", 0.1474, 0.5238, 0.4518], ["H", "8c", 0.043, 0.2559, 0.8082], ["H", "8c", 0.1472, -0.0135, 0.186], ["S", "4b", 0.25, 0.6522, 0.5137], ["Cl", "4a", 0, 0, 0.5948]], "relaxed_in": "r²SCAN+rVV10", "starting_structure": "a measured one from the Crystallography Open Database"}, "values": {"conductivity_W_per_m_K": null}, "ground_state": {"method": "r²SCAN+rVV10", "program": "dft", "energy_above_hull_meV_per_atom": 294, "magnetic_order": "none"}, "notes_on_the_results": {"notes": ["The conductivity isn't settled, since the fitted force constants give imaginary phonons, among them one of 18i cm⁻¹ at the zone-boundary point q = (0, 0, 1) (in the Brillouin zone of Ima2), moving the atoms mostly along b, with 34% of its kinetic energy on Cu, 28% on C (19% on C1), 21% on Cl and 10% on N, so the crystal may be unstable at 0 K in this method, though the error from the fit or the k-points can be as large in a soft mode.", "With the imaginary modes simply left out, phono3py gives 1.3 W/(m K) at 300 K, as a mean over directions, with principal values from 0.65 to 2.0. That is by relaxation times and tunnelling, and without four-phonon scattering. It may be far off, and counts as no value. In our test in DFT, five real crystals with modes of up to 110i cm⁻¹ came out at 0.3 to 1.9 times their measured conductivities.", "Its harmonic spectrum, by frozen waves, leaves it unsettled whether any mode is imaginary. The lowest came out at 17i cm⁻¹ at the zone-boundary point q = (0, 0, 1).", "The remaining notes are on the crystal's structure and ground state.", "Its volume ends 6% smaller than in the measured structure from which it began. The calculation leaves out thermal and zero-point expansion."]}, "run_times": {"this_property": ["Drawing of randomly displaced supercells: 3 s on 4 vCPUs (Intel Xeon).", "r²SCAN+rVV10 single point, 74 runs: from 7 s (120 atoms, 5 k-points) to 2.0 min (150 atoms, 18 k-points) on 16 vCPUs, summing to 30 min.", "r²SCAN DFPT permittivity and Born charges with their ground state (30 atoms, 81 k-points, further k-points of its own for the field's response): 29 s on 16 vCPUs (AMD EPYC).", "phono3py, harmonic phonons, after a fit of force constants to given forces (30 atoms, 198 q-points): 2.4 min on 16 vCPUs (AMD EPYC).", "phono3py, phonon Boltzmann transport by relaxation times with three-phonon scattering, after a fit of force constants to given forces (30 atoms, 198 q-points): 3.6 min on 16 vCPUs (AMD EPYC).", "Together these used 9.6 vCPU-hours."]}}